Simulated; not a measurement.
{"formula": "Pt2NiIn", "space_group": "P4/mmm", "property": "electric field gradients and quadrupole couplings", "method": {"name": "r²SCAN", "program": "our DFT code", "known_error": "These runs use our DFT code's usual PAW data, as the ground state did."}, "notes": ["The gradients are for atoms at rest. Vzz is the tensor's principal value of largest size. A coupling is the size of eQVzz/h, for the isotope's tabulated quadrupole moment Q (Stone, IAEA, INDC(NDS)-0833, 2021).", "Spin–orbit coupling is left out, which can move the gradients at and beside Pt and In. In our tests it moved some heavy elements' by next to nothing, and Bi's in Bi₂Se₃ by over half.", "We haven't compared a gradient at Pt with measurement, so the known error doesn't cover it.", "The gradients are those of the magnetic state, whose order, uneven filling of the orbitals or slight distortion can give a site a gradient or an asymmetry that the structure's symmetry forbids. Where it makes a site's atoms differ, the largest is given. An NQR line leaves out the hyperfine field of that order, which would split it.", "The remaining notes are on the crystal's structure and ground state.", "r²SCAN can give a metal moments that are too large, or that the real one lacks, and can choose the wrong order."], "caution": "Some of these results are doubtful; see the notes after them.", "structure": {"cell": {"a": 3.974, "c": 3.842}, "sites": [["Pt", "2e", 0, 0.5, 0.5], ["Ni", "1a", 0, 0, 0], ["In", "1c", 0.5, 0.5, 0]], "relaxed_in": "r²SCAN", "starting_structure": "a calculated one from the Open Quantum Materials Database"}, "values": {"sites": {"Pt": {"Vzz_1e21_V_per_m2": -13.4, "asymmetry": 0.84, "Vzz_axis": "at right angles to c"}, "Ni": {"Vzz_1e21_V_per_m2": 2.55, "asymmetry": 0.0, "isotope": "61Ni", "quadrupole_coupling_size_MHz": 9.99, "highest_NQR_line_MHz": 4.99}, "In": {"Vzz_1e21_V_per_m2": -2.55, "asymmetry": 0.0, "isotope": "115In", "quadrupole_coupling_size_MHz": 47.6, "highest_NQR_line_MHz": 7.93}}}, "ground_state": {"method": "r²SCAN", "program": "our DFT code", "energy_above_hull_meV_per_atom": 40, "magnetic_order": "ferromagnetic"}, "notes_on_the_results": {"notes": ["By Löwdin's projections in our DFT code, Pt's d orbitals hold 9.06 electrons, and dxy + dx²−y² − (dxz + dyz)/2 − dz² is +0.02, with z along the axis of Vzz. These counts move charge from anions to cations, so they compare only between sites with like neighbours, and to about 0.03 electron. A positive imbalance makes Vzz more positive, but uneven p orbitals, which aren't counted, often outweigh it.", "The gradient at Pt is what is left of large parts that cancel.", "The gradient at Ni is less sure than the known error says. In our repeats of gradients over 0.3 × 10²¹ V/m² that passed our other checks, our DFT code's and VASP's sizes differed by over a quarter at 17 of 48 sites of Ni, against 4% of the sites of most other elements.", "At Ni and In, a coarser mesh of k-points may change the gradient by up to a quarter, or by 0.04 × 10²¹ V/m² where it is small.", "Where the asymmetry is near 1, Vzz's sign and axis say little."]}, "run_times": {"this_property": ["Our DFT code, r²SCAN single point with electric field gradients (4 atoms, 16,000 k-points, spin-polarised): 1.9 min on 16 vCPUs (Intel Xeon).", "Our DFT code, r²SCAN single point with electric field gradients on a coarser k-mesh as a check (4 atoms, 6,300 k-points, spin-polarised): 91 s on 4 vCPUs (Intel Xeon).", "Our DFT code, r²SCAN single point (4 atoms, 3,456 k-points, spin-polarised): 74 s on 4 vCPUs (AMD EPYC).", "Together these used 41 vCPU-minutes."]}}